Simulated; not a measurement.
{"formula": "AgCu2PdCl6", "space_group": "P-1", "property": "Bader charges", "method": {"name": "r²SCAN+U+rVV10 (U = 3 eV on Cu), with Bader's analysis of the density", "program": "our DFT code", "known_error": "In our tests on over 100 crystals, our DFT code's and VASP's mean charges of an element differed by 0.01 e in the median, and by about 0.3 e at most, in perchlorates, where our DFT code's match a calculation with all the electrons."}, "notes": ["A Bader charge is not an oxidation state: in a salt it's usually smaller, and in an alloy it also counts how the atoms share the space.", "Our own script averages the atoms' charges, and gives any maximum of the density on a bond between two like atoms of a non-metal or metalloid to those atoms.", "Electrons between the atoms, as in an electride, count as an atom's unless the density has a maximum there.", "The remaining notes are on the crystal's structure and ground state.", "r²SCAN+U+rVV10 can choose the wrong magnetic order, or give one to a crystal that really has none."], "caution": "The crystal's structure or ground state is in some doubt; see the notes after the results.", "structure": {"cell": {"a": 6.331, "b": 6.365, "c": 6.872, "alpha": 63.64, "beta": 62.8, "gamma": 60.9}, "sites": [["Ag", "1a", 0, 0, 0], ["Cu", "2i", 0.2352, 0.2441, 0.2735], ["Pd", "1h", 0.5, 0.5, 0.5], ["Cl", "2i", 0.1134, 0.4131, 0.739], ["Cl", "2i", 0.2598, 0.8913, 0.2569], ["Cl", "2i", 0.4173, 0.7342, 0.7396]], "relaxed_in": "r²SCAN+U+rVV10 (U = 3 eV on Cu)", "starting_structure": "a calculated one from the Alexandria database"}, "values": {"mean_charges_e": {"Ag": 0.72, "Cu": 0.69, "Pd": 0.88, "Cl": -0.5}, "mean_basin_volumes_Å3": {"Ag": 17.5, "Cu": 15.1, "Pd": 14.5, "Cl": 24.0}}, "ground_state": {"method": "r²SCAN+U+rVV10", "program": "our DFT code", "energy_above_hull_meV_per_atom": 38, "magnetic_order": "ferromagnetic", "kind_of_order_is_decided_in_this_method": false}, "notes_on_the_results": {"notes": ["The remaining notes are on the crystal's structure and ground state.", "The crystal's relaxation moved far from the starting structure.", "The crystal's strongest bonds, judged by their lengths, formed layers before its relaxation, and now form a three-dimensional network.", "The magnetic order is undecided, since the lowest states are too close to rank with confidence.", "The crystal comes out as a metal with its U, which suits insulators: a U favours moments, and an order of charges or orbitals that would open a gap can be missed."]}, "run_times": {"this_property": ["Our DFT code, r²SCAN+U+rVV10 single point with Bader charges (10 atoms, 432 k-points, spin-polarised): 2.1 min on 16 vCPUs (Intel Xeon)."]}}